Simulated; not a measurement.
{"series": "Guests put into the same voids of amorphous Ta₅₀Si₂₀N₃₀, in which only the guest changes", "guest": "Bi", "host": "amorphous Ta₅₀Si₂₀N₃₀", "what": "One extra Bi atom, put in turn into each cell's roomiest void and the roomiest that lies 4.5 Å or more from that, and the lowest way that was found out of the place in which it comes to rest. That can be the site of a host atom, which it has pushed away. These are single hops, often uphill or with neighbours moving too, and not a path across the film.", "method": "Plane-wave PAW DFT in our DFT code, in neutral cells at the host's own lattice, with a Gaussian smearing of 0.1 eV and no vibrational terms. r²SCAN relaxed the atoms to about 0.025 eV/Å, and ran climbing-image elastic bands to 0.06, at the one k-point (¼, ¼, ¼) and without the program's default test that a top has only one unstable direction. Its energies are single points with a search for lower electronic states, on a shifted 2×2×2 mesh, with a smooth cutoff centred on 510 eV, and are extrapolated to no smearing. PBEsol and RPBE have the same structures, scaled to the host's volume in that functional, with no relaxation or search of their own, so a very low barrier can come out negative. They start from r²SCAN's state, or for a foreign guest from V to Ni afresh, with a moment on it.", "search": "The learned potential PET-MAD-S 1.6 let the guest fall, up to six times, to any lower state that it found within 2 Å or behind a barrier under 0.3 eV. It then pulled it in up to 16 directions until it rested in a well 2 Å or more away, and relaxed up to six of those paths. r²SCAN ran up to four of the lowest. From r²SCAN's start, another learned potential then made bands to up to 32 points around the guest, and r²SCAN ran up to three of the lowest. Where r²SCAN met a lower start, both searches proposed again from there, for up to six rounds in all. r²SCAN's lowest band from the last start that moves the guest 1.8 Å or more is given, with any that ends in a well preferred. In 1 of the voids a like guest's result pointed to a much lower path or site, so its path, or its whole structure with this guest in its place, was tried too, with more rounds from any lower start. ", "definitions": "The solution energy is the cell's with the guest, less the host's and that of an atom of the guest's element. Where the host relaxed to a lower state once the guest was taken out, that state is the reference (host_settled_by_eV). The barrier is the path's top over its start, and the top over the element is the sum of those two. Any settling of the glass along the path counts in its top and end. Where the guest's resting place includes the chief moves of a still lower state, which the same cell reached once a guest was taken out in another run, that one is the reference (host_settled_in_another_run_by_eV). An element's reference is its crystal, relaxed in each functional: rhombohedral Bi. A rate is (kT/h) exp(−barrier/kT), with that prefactor assumed, for a guest that is already at the start. It ignores the hop back, and so is no rate of diffusion. Neighbours lie within 0.45 Å of the sum of the two covalent radii. Charges and volumes are Bader's, and are null where the program warned of unstable basins at or beside the guest, and for Be, whose charges proved erratic. Moments are Hirshfeld's, and in a host that is otherwise no magnet a small one on the cell alone may be an artefact. atoms_near lists those within 3.6 Å of the guest, by their x, y and z from it in Å. band is at the one k-point, and gives each image's distance of the guest from its start in Å, and its energy in eV. Of the other bands, an unfinished one was usually stopped as too high, so its top is no saddle, and one to no well ends under 0.05 eV below its top. band's_warnings are the program's own codes. estimated_change_at_a_relaxed_volume_eV comes from the pressures and the bulk modulus, and isn't included in any value.", "lab_check": "This missed its check. It rests on three loose measurements of Cu's activation energy, with a mark of 25% on average. The last probably includes the energy of solution, and our mean top over the element is 58% under it. We found no value that we could use for amorphous Ta–N, Ta–Si–N, Ti–Si–N, W–N or a carbide. In 32 scored cases in metallic glasses the same barrier was on average 53% off, and too low in all. So these single hops' barriers and rates shouldn't be taken for those of long-range diffusion. No solution energy was checked.", "known_errors": "Sites differ, so in nitrides and carbides a case's mean solution energy has a standard error of about 0.24 eV (34% of its typical size), and its mean barrier one of 0.23 eV (18%). In other hosts those are 0.16 eV (26%) and 0.18 eV (16%). A missed path leaves a barrier too high, and a missed site leaves a solution energy too high and usually its barrier too low. A settling of the glass that no run exposed counts as binding, and leaves a solution energy too low. The later rounds of the search lowered the first round's top by over 0.1 eV in 161 of 791 voids. In 5% of hops the motion across the top is chiefly the host's, so the barrier of the guest's own step may differ. In 15 cases, a search twice as hard from another seed moved 90 solution energies by a mean of 0.24 eV (31% of their mean size): 22 down and 14 up by over 0.1 eV, and at worst by 2.0. It moved 88 barriers by a mean of 0.29 eV (22% of their mean size): 22 down and 24 up by over 0.1 eV, and at worst by 2.5. It moved those 15 cases' mean barriers by a mean of 0.16 eV (12% of their mean size). Going from the one k-point to the mesh moved 1309 barriers of voids and vacancies by a mean of 0.05 eV (5% of their mean size), and a 3×3×3 mesh then moved 16 voids' barriers by a mean of 0.02 eV (1% of their mean size). VASP's r²SCAN, on the same structures, differed from 23 barriers by a mean of 0.005 eV (0.5% of their mean size). The test of a top's order left 13 voids' barriers unchanged, 12 of them in metallic glasses. Three more, in trial cells of nitrides, gave no comparison, as the repeat found a lower start. No larger cell was tried.", "the_host": {"cells": "3 periodic cells with no surface, chosen from four or five for a low energy and no strong Bragg peak, though so small a cell can be partly ordered or demixed. Learned potentials quenched them from the melt (NEP89, under 1 GPa, at about 9, 30 and 100 K/ps), with springs to keep hot anions from pairing. The learned PET-MAD-S 1.6 annealed each briefly and kept whichever of 750 or more local disturbances, swaps of unlike atoms among them, lowered it, and r²SCAN relaxed it to about zero stress. Such a glass can still settle further, and a deposited film can be more porous, less pure or crystalline.", "atoms_in_a_cell": {"N": 33, "Si": 22, "Ta": 55}, "in_r²SCAN_without_spin": {"density_g_cm3": 12.28, "one_cell's_rough_bulk_modulus_GPa": 220, "states_at_the_Fermi_level_per_eV_and_atom": 0.37, "mean_Bader_charges_e": {"N": -1.72, "Si": -0.85, "Ta": 1.37}}}, "over_the_voids": {"solution_energy_eV": {"count": 6, "mean": {"r²SCAN": 2.09, "PBEsol": 1.91, "RPBE": 2.08}, "r²SCAN's_range": [1.37, 2.84], "r²SCAN's_standard_error": 0.22, "methods'_agreement_beyond_0.05_eV": {"on_each_member's_sign": {"agree": 6, "disagree": 0}, "on_each_pair's_order": {"agree": 13, "disagree": 1, "too_close_to_tell": 1}}}, "barrier_eV": {"count": 6, "mean": {"r²SCAN": 2.7, "PBEsol": 2.55, "RPBE": 2.46}, "r²SCAN's_range": [1.57, 3.71], "r²SCAN's_standard_error": 0.34, "methods'_agreement_beyond_0.05_eV": {"on_each_member's_sign": {"agree": 6, "disagree": 0}, "on_each_pair's_order": {"agree": 14, "disagree": 1}}}, "top_over_the_element_eV": {"count": 6, "mean": {"r²SCAN": 4.79, "PBEsol": 4.46, "RPBE": 4.54}, "r²SCAN's_range": [3.7, 6.08], "r²SCAN's_standard_error": 0.42, "methods'_agreement_beyond_0.05_eV": {"on_each_member's_sign": {"agree": 6, "disagree": 0}, "on_each_pair's_order": {"agree": 15, "disagree": 0}}}}, "voids": [{"cell": 1, "solution_energy_eV": {"r²SCAN": 2.19, "PBEsol": 1.9, "RPBE": 2.16}, "barrier_eV": {"r²SCAN": 1.57, "PBEsol": 1.5, "RPBE": 1.45}, "top_over_the_element_eV": {"r²SCAN": 3.75, "PBEsol": 3.4, "RPBE": 3.61}, "end_over_start_eV": {"r²SCAN": 0.9, "PBEsol": 0.86, "RPBE": 0.75}, "log10_of_the_hop's_rate_per_s": {"100 °C": {"r²SCAN": -8.2, "PBEsol": -7.4, "RPBE": -6.7, "spread": 1.5}, "400 °C": {"r²SCAN": 1.4, "PBEsol": 1.9, "RPBE": 2.3, "spread": 0.9}}, "in_r²SCAN": {"start's_distance_from_the_void_Å": 0.5, "at_the_start": {"neighbours": {"Si": {"count": 3, "shortest_Å": 2.61, "mean_Å": 2.76}, "Ta": {"count": 5, "shortest_Å": 2.77, "mean_Å": 3.0}}, "charge_e": -0.34, "volume_Å³": 23.1, "moment_μB": 0.0, "atoms_near": "Si -0.46 -0.62 -2.49; Si 1.47 1.31 1.85; Ta -1.59 0.49 2.22; Ta 2.15 0.50 -1.72; Ta 0.98 -1.55 2.15; Si -1.35 -2.30 1.31; N -1.56 2.25 -1.28; Ta -0.01 3.08 0.05; Si 2.98 -1.09 0.23; N 1.18 2.51 -1.68; N -1.51 2.51 1.46; Si -3.39 -0.23 0.31; Ta -2.77 0.67 -2.06"}, "host_atoms_displaced_over_1_Å_at_the_start": {"Si": 1}, "rise_in_the_cell's_pressure_on_insertion_GPa": 3.34, "estimated_change_at_a_relaxed_volume_eV": {"solution_energy": -0.23, "barrier": -0.15}, "at_the_top": {"neighbours": {"Si": {"count": 3, "shortest_Å": 2.68, "mean_Å": 2.89}, "Ta": {"count": 5, "shortest_Å": 2.75, "mean_Å": 3.04}}, "charge_e": -0.28, "volume_Å³": 24.4, "moment_μB": 0.0, "atoms_near": "Si -0.63 -0.70 -2.51; Ta 0.81 -1.74 1.97; Ta 1.99 0.42 -1.94; N -1.03 2.31 1.32; Ta -1.75 0.59 2.24; Si 2.76 -1.14 0.08; Si -1.57 -2.32 1.07; N -1.72 2.17 -1.36; Ta -0.15 3.14 -0.31; Si 0.47 2.14 2.29; N 1.01 2.44 -1.98; Si -3.47 -0.28 0.26; Ta -2.87 0.60 -2.09"}, "moving_most_across_the_top": "Si, 3.2 Å from the guest", "at_the_end": {"neighbours": {"Si": {"count": 1, "shortest_Å": 2.91, "mean_Å": 2.91}, "Ta": {"count": 8, "shortest_Å": 2.74, "mean_Å": 3.06}}, "charge_e": -0.3, "volume_Å³": 24.1, "moment_μB": 0.0}, "jump_Å": 2.02, "neighbours_left_behind": 4, "other_atoms_that_moved_over_1_Å": ["Si 2.5", "Ta 1.6"], "band": [[0.0, 0.0], [0.1, 0.16], [0.1, 0.74], [0.1, 0.97], [0.1, 1.29], [0.3, 1.53], [0.5, 1.32], [0.7, 1.28], [1.3, 1.11], [2.0, 0.79], [2.0, 0.81]], "band's_warnings": ["neb_end_point"], "other_bands'_tops_eV": ["1.86", "2.80", "4.45 (unfinished)", "2.31 (unfinished)"], "proposed_paths_that_gave_no_band": 1, "moved_with_spin": false, "rise_in_the_cell's_pressure_from_start_to_top_GPa": 0.94}}, {"cell": 1, "took_the_site_of_a_host_atom": "Si", "solution_energy_eV": {"r²SCAN": 1.37, "PBEsol": 1.39, "RPBE": 1.38}, "barrier_eV": {"r²SCAN": 2.32, "PBEsol": 1.88, "RPBE": 2.0}, "top_over_the_element_eV": {"r²SCAN": 3.7, "PBEsol": 3.27, "RPBE": 3.38}, "end_over_start_eV": {"r²SCAN": 1.93, "PBEsol": 1.46, "RPBE": 1.63}, "log10_of_the_hop's_rate_per_s": {"100 °C": {"r²SCAN": -18.5, "PBEsol": -12.4, "RPBE": -14.1, "spread": 6.1}, "400 °C": {"r²SCAN": -4.2, "PBEsol": -0.9, "RPBE": -1.8, "spread": 3.3}}, "in_r²SCAN": {"start's_distance_from_the_void_Å": 1.6, "at_the_start": {"neighbours": {"Si": {"count": 1, "shortest_Å": 2.93, "mean_Å": 2.93}, "Ta": {"count": 7, "shortest_Å": 2.81, "mean_Å": 3.03}}, "charge_e": -0.63, "volume_Å³": 25.8, "moment_μB": 0.0, "atoms_near": "Ta -0.85 -1.29 2.35; Ta -1.40 1.57 -2.02; Ta -2.56 -1.35 -0.41; Si 2.37 0.58 1.62; Ta 0.43 -2.90 0.20; Ta 2.38 1.64 -0.80; Ta 0.22 -1.76 -2.56; N 0.77 2.39 -1.90; N -2.00 2.47 -0.12; N -0.53 0.06 -3.24; Si 2.58 -0.60 -2.07; N -1.68 -2.78 0.91; N 0.89 -2.34 2.33; Ta -0.02 3.45 -0.30; N -0.09 3.07 1.86"}, "host_atoms_displaced_over_1_Å_at_the_start": {"Si": 4, "Ta": 1}, "rise_in_the_cell's_pressure_on_insertion_GPa": 3.54, "estimated_change_at_a_relaxed_volume_eV": {"solution_energy": -0.25, "barrier": -0.1}, "at_the_top": {"neighbours": {"Ta": {"count": 7, "shortest_Å": 2.68, "mean_Å": 3.19}}, "charge_e": -0.52, "volume_Å³": 28.8, "moment_μB": 0.0, "atoms_near": "Ta 1.46 1.70 -1.46; Ta -1.73 -1.20 1.72; Ta -0.41 -2.98 -0.28; N -0.04 -2.38 1.85; Si 1.76 -0.68 -2.65; Ta -0.48 1.66 2.89; Ta 1.21 3.06 0.95; N -0.18 2.39 -2.51; N -0.92 3.09 1.33; Ta 3.13 -1.61 -0.45; Si 2.78 -1.07 1.95"}, "moving_most_across_the_top": "the guest", "at_the_end": {"neighbours": {"Ta": {"count": 8, "shortest_Å": 2.76, "mean_Å": 3.06}}, "charge_e": -0.61, "volume_Å³": 27.4, "moment_μB": 0.0}, "jump_Å": 2.16, "neighbours_left_behind": 5, "other_atoms_that_moved_over_1_Å": ["Si 2.9", "Si 1.0"], "band": [[0.0, 0.0], [0.0, 0.21], [0.1, 0.27], [0.1, 0.41], [0.1, 0.46], [0.2, 0.96], [0.3, 1.74], [0.4, 2.05], [1.0, 2.26], [1.8, 1.97], [2.2, 1.8]], "other_bands'_tops_eV": ["3.55 (unfinished)", "3.91 (unfinished)", "4.08 (unfinished)", "4.94 (unfinished)", "5.78 (unfinished)"], "moved_with_spin": false, "rise_in_the_cell's_pressure_from_start_to_top_GPa": 0.64}}, {"cell": 2, "solution_energy_eV": {"PBEsol": 1.43, "RPBE": 1.78}, "barrier_eV": {"PBEsol": 3.26, "RPBE": 3.04}, "top_over_the_element_eV": {"PBEsol": 4.68, "RPBE": 4.82}, "end_over_start_eV": {"PBEsol": 3.05, "RPBE": 2.85}, "log10_of_the_hop's_rate_per_s": {"100 °C": {"r²SCAN": -35.2, "PBEsol": -31.1, "RPBE": -28.2, "spread": 7.0}, "400 °C": {"r²SCAN": -13.5, "PBEsol": -11.2, "RPBE": -9.6, "spread": 3.9}}, "host_settled_in_another_run_by_eV": {"r²SCAN": 0.66}, "in_r²SCAN": {"start's_distance_from_the_void_Å": 0.8, "at_the_start": {"neighbours": {"Si": {"count": 1, "shortest_Å": 2.63, "mean_Å": 2.63}, "Ta": {"count": 7, "shortest_Å": 2.82, "mean_Å": 3.03}}, "charge_e": -0.48, "volume_Å³": 23.8, "moment_μB": 0.0}, "host_atoms_displaced_over_1_Å_at_the_start": {"N": 3, "Ta": 1}, "rise_in_the_cell's_pressure_on_insertion_GPa": 2.51, "estimated_change_at_a_relaxed_volume_eV": {"solution_energy": -0.07, "barrier": -0.2}, "at_the_top": {"neighbours": {"N": {"count": 1, "shortest_Å": 2.46, "mean_Å": 2.46}, "Si": {"count": 2, "shortest_Å": 2.48, "mean_Å": 2.67}, "Ta": {"count": 7, "shortest_Å": 2.86, "mean_Å": 3.15}}, "charge_e": -0.27, "volume_Å³": 24.1, "moment_μB": 0.0}, "moving_most_across_the_top": "the guest", "at_the_end": {"neighbours": {"Si": {"count": 2, "shortest_Å": 2.44, "mean_Å": 2.58}, "Ta": {"count": 6, "shortest_Å": 2.71, "mean_Å": 3.07}}, "charge_e": -0.51, "volume_Å³": 24.5, "moment_μB": 0.0}, "jump_Å": 2.77, "neighbours_left_behind": 6, "other_atoms_that_moved_over_1_Å": ["Ta 1.4", "Si 1.3", "Si 1.2"], "band": [[0.0, 0.0], [0.1, 0.85], [0.1, 1.0], [0.2, 2.1], [0.6, 2.86], [1.6, 3.72], [2.3, 3.6], [2.5, 3.47], [2.5, 3.23], [2.7, 3.28], [2.8, 3.37]], "band's_warnings": ["neb_end_point"], "other_bands'_tops_eV": ["4.46", "5.56 (unfinished)"], "moved_with_spin": false, "rise_in_the_cell's_pressure_from_start_to_top_GPa": 1.72}}, {"cell": 2, "took_the_site_of_a_host_atom": "Si", "solution_energy_eV": {"r²SCAN": 2.84, "PBEsol": 2.6, "RPBE": 2.7}, "barrier_eV": {"r²SCAN": 2.94, "PBEsol": 2.76, "RPBE": 2.6}, "top_over_the_element_eV": {"r²SCAN": 5.77, "PBEsol": 5.36, "RPBE": 5.3}, "end_over_start_eV": {"r²SCAN": 2.09, "PBEsol": 2.2, "RPBE": 1.97}, "log10_of_the_hop's_rate_per_s": {"100 °C": {"r²SCAN": -26.8, "PBEsol": -24.4, "RPBE": -22.2, "spread": 4.6}, "400 °C": {"r²SCAN": -8.8, "PBEsol": -7.5, "RPBE": -6.3, "spread": 2.5}}, "in_r²SCAN": {"start's_distance_from_the_void_Å": 2.1, "at_the_start": {"neighbours": {"Si": {"count": 2, "shortest_Å": 2.69, "mean_Å": 2.74}, "Ta": {"count": 6, "shortest_Å": 2.84, "mean_Å": 2.93}}, "charge_e": -0.59, "volume_Å³": 24.5, "moment_μB": 0.0, "atoms_near": "Si 0.75 1.71 -1.94; Si -1.85 -0.06 2.08; Ta 1.82 -1.31 -1.74; Ta -1.49 -1.89 -1.56; Ta 0.40 0.72 2.84; Ta -2.80 0.99 -0.08; Ta -0.05 2.97 0.22; Ta 1.77 -1.89 1.48; N 1.26 2.47 1.73; N 2.26 -0.04 2.45; Si -0.38 -1.76 2.82; N 3.47 -0.19 -0.73; Si -2.88 -1.93 0.81"}, "host_atoms_displaced_over_1_Å_at_the_start": {"Si": 1}, "rise_in_the_cell's_pressure_on_insertion_GPa": 3.96, "estimated_change_at_a_relaxed_volume_eV": {"solution_energy": -0.34, "barrier": -0.15}, "at_the_top": {"neighbours": {"Si": {"count": 2, "shortest_Å": 2.76, "mean_Å": 2.84}, "Ta": {"count": 5, "shortest_Å": 2.64, "mean_Å": 2.86}}, "charge_e": -0.35, "volume_Å³": 23.3, "moment_μB": 0.0, "atoms_near": "Ta 1.19 0.02 -2.36; Ta 0.83 -0.84 2.43; Si -2.17 1.34 1.05; Ta -2.04 -0.76 -1.91; Si -1.63 -0.59 2.36; Ta -1.15 -2.60 0.80; N 1.67 1.05 2.28; Si -0.09 2.33 -2.03; Si 0.98 -2.85 -0.72; Ta -0.27 1.84 2.50; N 2.83 0.79 -1.12; N -1.50 -2.66 -1.22; N -0.45 -1.02 -3.34; Si -3.48 -0.71 0.37"}, "moving_most_across_the_top": "the guest", "at_the_end": {"neighbours": {"Si": {"count": 1, "shortest_Å": 2.53, "mean_Å": 2.53}, "Ta": {"count": 8, "shortest_Å": 2.69, "mean_Å": 3.04}}, "charge_e": -0.4, "volume_Å³": 22.5, "moment_μB": 0.0}, "jump_Å": 3.25, "neighbours_left_behind": 5, "other_atoms_that_moved_over_1_Å": ["Si 2.6", "Si 1.7", "Ta 1.2", "Ta 1.0", "Si 1.0"], "band": [[0.0, 0.0], [0.2, 0.37], [0.5, 1.58], [0.9, 2.83], [1.3, 3.01], [1.6, 2.95], [2.0, 2.84], [2.3, 2.77], [2.6, 2.49], [3.1, 2.33], [3.2, 2.21]], "other_bands'_tops_eV": ["3.05", "3.14", "3.41"], "moved_with_spin": false, "rise_in_the_cell's_pressure_from_start_to_top_GPa": 0.82}}, {"cell": 3, "solution_energy_eV": {"r²SCAN": 2.37, "PBEsol": 2.11, "RPBE": 2.36}, "barrier_eV": {"r²SCAN": 3.71, "PBEsol": 3.85, "RPBE": 3.68}, "top_over_the_element_eV": {"r²SCAN": 6.08, "PBEsol": 5.96, "RPBE": 6.04}, "end_over_start_eV": {"r²SCAN": 1.22, "PBEsol": 1.36, "RPBE": 1.33}, "log10_of_the_hop's_rate_per_s": {"100 °C": {"r²SCAN": -37.2, "PBEsol": -39.1, "RPBE": -36.8, "spread": 2.3}, "400 °C": {"r²SCAN": -14.6, "PBEsol": -15.7, "RPBE": -14.4, "spread": 1.3}}, "in_r²SCAN": {"start's_distance_from_the_void_Å": 2.2, "at_the_start": {"neighbours": {"Ta": {"count": 8, "shortest_Å": 2.87, "mean_Å": 3.16}}, "charge_e": -0.23, "volume_Å³": 25.8, "moment_μB": 0.0, "atoms_near": "N -1.53 -0.94 2.18; N 1.28 -0.41 2.50; Ta -0.76 0.03 -2.76; Ta 1.12 2.48 -1.02; Ta 0.10 -2.11 2.04; Ta -1.81 2.41 -0.02; N -0.28 -3.10 0.30; Si 1.15 -1.72 -2.39; Ta -3.08 0.07 -0.98; N 0.88 1.50 -2.74; N -2.67 -1.84 -0.43; Ta 2.00 1.50 2.12; Si -0.04 2.92 1.75; Ta -1.20 -2.80 -1.64; Ta -2.26 0.88 2.65"}, "host_atoms_displaced_over_1_Å_at_the_start": {"N": 4, "Ta": 3}, "rise_in_the_cell's_pressure_on_insertion_GPa": 3.96, "estimated_change_at_a_relaxed_volume_eV": {"solution_energy": -0.35, "barrier": -0.28}, "at_the_top": {"neighbours": {"N": {"count": 1, "shortest_Å": 2.61, "mean_Å": 2.61}, "Si": {"count": 1, "shortest_Å": 2.75, "mean_Å": 2.75}, "Ta": {"count": 5, "shortest_Å": 2.65, "mean_Å": 2.97}}, "charge_e": -0.3, "volume_Å³": 27.2, "moment_μB": 0.0, "atoms_near": "N -1.47 -1.98 0.86; Ta -2.11 1.41 -0.78; Ta 1.97 0.39 1.74; N 1.14 -1.56 1.93; Si -1.18 -2.34 -0.84; Ta 1.08 1.51 -2.09; N 2.47 1.72 -0.03; Ta -2.46 -0.51 1.97; N -0.98 2.16 -2.35; N 0.47 0.15 -3.37; Ta -0.98 -1.24 -3.17"}, "moving_most_across_the_top": "the guest", "at_the_end": {"neighbours": {"Si": {"count": 1, "shortest_Å": 3.02, "mean_Å": 3.02}, "Ta": {"count": 7, "shortest_Å": 2.7, "mean_Å": 2.91}}, "charge_e": -0.62, "volume_Å³": 23.7, "moment_μB": 0.0}, "jump_Å": 3.34, "neighbours_left_behind": 4, "other_atoms_that_moved_over_1_Å": ["Si 3.3"], "band": [[0.0, 0.0], [1.1, 0.3], [1.4, 1.42], [1.7, 1.51], [1.6, 2.12], [1.6, 1.88], [0.9, 3.1], [1.3, 3.71], [2.6, 2.63], [3.2, 1.73], [3.3, 1.27]], "other_bands'_tops_eV": ["4.99"], "moved_with_spin": false, "rise_in_the_cell's_pressure_from_start_to_top_GPa": 1.38}}, {"cell": 3, "took_the_site_of_a_host_atom": "Ta", "solution_energy_eV": {"r²SCAN": 2.21, "PBEsol": 2.01, "RPBE": 2.09}, "barrier_eV": {"r²SCAN": 2.14, "PBEsol": 2.07, "RPBE": 2.02}, "top_over_the_element_eV": {"r²SCAN": 4.34, "PBEsol": 4.08, "RPBE": 4.11}, "end_over_start_eV": {"r²SCAN": 1.7, "PBEsol": 1.84, "RPBE": 1.76}, "log10_of_the_hop's_rate_per_s": {"100 °C": {"r²SCAN": -16.0, "PBEsol": -15.0, "RPBE": -14.4, "spread": 1.6}, "400 °C": {"r²SCAN": -2.8, "PBEsol": -2.3, "RPBE": -2.0, "spread": 0.8}}, "in_r²SCAN": {"start's_distance_from_the_void_Å": 4.2, "at_the_start": {"neighbours": {"Si": {"count": 2, "shortest_Å": 2.87, "mean_Å": 2.88}, "Ta": {"count": 6, "shortest_Å": 2.8, "mean_Å": 3.01}}, "charge_e": -0.3, "volume_Å³": 24.8, "moment_μB": 0.0, "atoms_near": "N 2.39 -1.28 -0.71; Ta -2.28 0.58 1.52; Si -1.81 2.04 -0.90; Si 0.07 1.22 2.62; N -0.88 -0.69 -2.75; Ta 2.69 0.74 -1.05; Ta 2.52 -0.74 1.46; Ta -1.13 -2.26 1.74; Ta 1.15 -1.12 -2.65; Ta -1.17 -2.43 -1.59; N 1.56 2.43 -1.26; N -0.25 -3.15 0.07; N 2.83 1.39 0.90"}, "host_atoms_displaced_over_1_Å_at_the_start": {"N": 2, "Si": 4, "Ta": 2}, "rise_in_the_cell's_pressure_on_insertion_GPa": 5.03, "estimated_change_at_a_relaxed_volume_eV": {"solution_energy": -0.55, "barrier": 0.03}, "at_the_top": {"neighbours": {"Si": {"count": 3, "shortest_Å": 2.71, "mean_Å": 2.78}, "Ta": {"count": 6, "shortest_Å": 2.72, "mean_Å": 2.96}}, "charge_e": -0.52, "volume_Å³": 25.4, "moment_μB": 0.0, "atoms_near": "Si -0.15 2.30 -1.42; Ta -2.37 0.81 -1.06; Si 0.05 -2.44 1.25; Ta 2.57 -1.16 -0.67; Si 1.96 -0.75 2.00; Ta -1.87 -0.43 2.29; Ta 2.45 1.55 0.77; Ta -1.76 -2.37 -0.63; N 2.68 0.96 -1.19; Ta 0.39 1.26 2.84"}, "moving_most_across_the_top": "Si, 2.7 Å from the guest", "at_the_end": {"neighbours": {"Si": {"count": 3, "shortest_Å": 2.83, "mean_Å": 2.89}, "Ta": {"count": 7, "shortest_Å": 2.7, "mean_Å": 3.01}}, "charge_e": -0.6, "volume_Å³": 25.5, "moment_μB": 0.0}, "jump_Å": 2.48, "neighbours_left_behind": 4, "other_atoms_that_moved_over_1_Å": ["Si 2.9"], "band": [[0.0, 0.0], [0.2, 0.29], [0.3, 0.51], [0.5, 1.4], [1.3, 1.88], [2.1], [2.5, 1.98]], "other_bands'_tops_eV": ["5.92 (unfinished)"], "proposed_paths_that_gave_no_band": 1, "moved_with_spin": false, "rise_in_the_cell's_pressure_from_start_to_top_GPa": -0.12}}], "run_times": ["a search for paths on the learned potential PET-MAD-S 1.6 (111 atoms): 4,139 s on 16 vCPUs (Intel Xeon).", "r²SCAN relaxations and elastic bands in our DFT code, for a guest in a void, 17 runs (111 atoms): 37 to 164 s each on one H100.", "searches for saddles and their ends with a learned potential, and not DFT, 9 runs (111 atoms): 18 to 93 s each on one shared H100.", "searches for lower electronic states, and single points in r²SCAN, PBEsol and RPBE, in our DFT code, 7 runs (110 to 111 atoms): 48 to 142 s each on one H100.", "a search for paths on the learned potential PET-MAD-S 1.6, 2 runs (111 atoms): 1,179 to 1,926 s each on 4 vCPUs (AMD EPYC, Intel Xeon).", "r²SCAN relaxation of an element's crystal in our DFT code (2 atoms): 18 s on 8 vCPUs (AMD EPYC).", "PBEsol relaxation of an element's crystal in our DFT code (2 atoms): 12 s on 8 vCPUs (AMD EPYC).", "RPBE relaxation of an element's crystal in our DFT code (2 atoms): 13 s on 8 vCPUs (AMD EPYC).", "searches for lower electronic states, and single points in r²SCAN, PBEsol and RPBE, in our DFT code, 3 runs (110 atoms): 40 to 50 s each on one H200."]}